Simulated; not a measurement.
{"formula": "Fe2WAl", "space_group": "P4/mmm", "property": "magnetic ground state among collinear orders", "method": {"name": "r²SCAN", "program": "dft", "known_error": "On metals of V to Ni other than oxides and halides in our tests, it told rightly whether a magnet has a net moment or is an antiferromagnet in 82 of 96, made strong magnets' net moments 14% too large on average, and gave moments to 13 of 22 that have no magnetic order. Its competing phases and elements may have used any of our builds. Put on one zero, their energies agreed within 0.13 meV per atom in nine of ten, but about one magnetic run in fifty ended in another state."}, "notes": ["The moments are spins alone, and a site's is that within a sphere whose radius is about 0.4 of its atom's shortest bond.", "The values with spin–orbit coupling rest on a further run, with no atom moved and the spins started along c. All the others leave it out.", "r²SCAN puts the magnetic metals Cr, Fe and Co too low in energy beside many of their compounds, so one that has been made can seem unstable, most of all where that element is among its competing phases.", "Plain r²SCAN's moments in the antiferromagnetic metals that we tested were about right where the measured ones are large, but 1 to 2 μB too high where those are about 2 μB or less. Plain r²SCAN also gives moments, small or large, to many metals that have no magnetic order."], "caution": "Some of these results are doubtful; see the notes after them.", "values": {"magnetic_order": "antiferromagnetic", "kind_of_order_is_decided_in_this_method": true, "net_moment_μB_per_formula_unit": 0.0, "site_moments_μB": {"Fe": [2.48, -2.48]}, "with_spin_orbit": {"sizes_of_spin_moments_μB": {"Fe": 2.48}}, "without_it_on_the_same_k_points": {"sizes_of_spin_moments_μB": {"Fe": 2.49}}, "list_of_orders": [{"order": "the ground state's order (spins opposed in none of the Fe–Fe pairs at 2.94 Å and all at 3.08 Å)", "energy_meV_per_magnetic_atom": -265}, {"order": "spins opposed in half of the Fe–Fe pairs at 2.94 Å and none at 3.08 Å", "energy_meV_per_magnetic_atom": -152}, {"order": "spins opposed in all of the Fe–Fe pairs at 2.94 Å and none at 3.08 Å", "energy_meV_per_magnetic_atom": -143}, {"order": "spins opposed in half of the Fe–Fe pairs at 2.94 Å and all at 3.08 Å", "energy_meV_per_magnetic_atom": -135}, {"order": "parallel spins", "energy_meV_per_magnetic_atom": 0}]}, "structure": {"cell": {"a": 4.156, "c": 3.078}, "sites": [["Fe", "2e", 0, 0.5, 0.5], ["W", "1a", 0, 0, 0], ["Al", "1c", 0.5, 0.5, 0]], "relaxed_in": "r²SCAN", "starting_structure": "a calculated one from the Open Quantum Materials Database"}, "ground_state": {"method": "r²SCAN", "program": "dft", "energy_above_hull_meV_per_atom": 136}, "notes_on_the_results": {"notes": ["By their coarse meshes of k-points, the list's energies can be several meV off.", "Another structure of this formula, one from the Materials Project in space group Fm-3m, lies 72 meV per atom below the crystal.", "Spins are parallel out to 2.94 Å, and opposed in all of the Fe–Fe pairs at 3.08 Å and in none at 4.16 Å. The spins form alternating (001) layers, 3.1 Å apart.", "This is the lowest state found from 23 collinear starts. The list's distances and energies, per Fe, are from rougher runs with fewer k-points, on one structure close to the final one. With the two compared states relaxed and with the full k-points, this state lies 188 meV per Fe below parallel spins. The list leaves out further states, from +34 up."]}}